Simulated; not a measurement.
{"formula": "CuScSb2S5", "space_group": "Cmc2_1", "property": "doping limits", "method": {"name": "r²SCAN+rVV10 supercells of the charged native defects, at one k-point, corrected for their size, and set against HSE06's band edges", "program": "VASP 6.6.1, with our DFT code for the band edges and the permittivity, and pydefect 0.10.1 for the correction", "known_error": "Where two crystals' limits differed by 0.75 eV or more, the one with the lower value had reached the higher measured carrier density in 26 of 26 p-type pairs, mostly against three oxides, and 36 of 47 n-type ones, and in wide gaps the limits can be too hopeful by 0.7 eV or more."}, "notes": ["A limit is the Fermi level at which the first of these native defects costs nothing, and says nothing of whether a dopant dissolves or is shallow.", "The remaining notes are on the crystal's structure and ground state.", "r²SCAN+rVV10 puts Cu's and Ag's filled d levels too high, so such a compound's gap is typically 0.6 to 1.1 eV too narrow, and can close."], "caution": "Some of these results are doubtful; see the notes after them.", "structure": {"cell": {"a": 3.777, "b": 17.925, "c": 11.718}, "sites": [["Cu", "4a", 0, 0.0737, 0], ["Sc", "4a", 0, 0.2997, 0.4495], ["Sb", "4a", 0, 0.3491, 0.7845], ["Sb", "4a", 0, 0.4123, 0.1866], ["S", "4a", 0, 0.0058, 0.163], ["S", "4a", 0, 0.1524, 0.4346], ["S", "4a", 0, 0.189, 0.0922], ["S", "4a", 0, 0.2115, 0.795], ["S", "4a", 0, 0.4412, 0.395]], "relaxed_in": "r²SCAN+rVV10", "starting_structure": "a calculated one from the Alexandria database"}, "values": {"host_band_gap_eV": 1.58, "p_type_limit_above_valence_band_eV": 0.15, "n_type_limit_below_conduction_band_eV": null, "growth_for_these_limits": "the only one that competing phases leave"}, "ground_state": {"method": "r²SCAN+rVV10", "program": "our DFT code", "energy_above_hull_meV_per_atom": 16, "magnetic_order": "none"}, "notes_on_the_results": {"notes": ["The limits are from vacancies of Cu, Sc, Sb and S; interstitial Cu, Sc, Sb and S; the antisites S on Cu, S on Sc, S on Sb, Cu on S, Sc on S, Sc on Cu, Sb on Cu, Sb on Sc, Cu on Sc, Cu on Sb and Sb on S. Of the sites of S, only three were calculated. Net charges are in brackets, with any spin. With its electrons paired, each is taken at its usual charges, or, if it has none, at growing charges of both signs, up to one that is too great for it, and beyond 4 only as far as its ions' full charges lead. Unpaired electrons are tried where one of those states has a level for them. A listed state needn't be the defect's stable one anywhere in the gap, and at a high charge may include carriers that the host traps beside it. The supercell has 54 atoms, and its images lie 10.6 Å apart. There, at one mean-value k-point, away from Γ, VASP relaxed 132 defect structures with PBEsol, and then, with r²SCAN+rVV10, each defect's best at each charge that it held. A relaxation stops, often at its first step in the second functional, once it is predicted to gain under 4 meV more in the first or 8 meV in the second, and that gain is counted. One that runs out of steps may have up to 50 meV left. The size correction (after Kumagai and Oba) uses a static permittivity of 13 to 40 by axis.", "Aligned by the mean electrostatic potential, HSE06's valence-band top lies 0.50 eV below r²SCAN+rVV10's, and its conduction-band bottom 0.12 eV above r²SCAN+rVV10's, whose gap is 0.97 eV with the supercell's settings. These values leave out spin–orbit coupling, which narrows the ground state's gap by 0.02 eV. The chemical potentials are bounded by the crystal's competing phases, calculated in our DFT code with r²SCAN+rVV10 at 0 K. Any lower form of its own formula is ignored. These energies put the crystal 16 meV per atom above its competing phases of other formulas, which is within the functional's error, so it is taken as level with them, which narrows the chemical potentials' range or fixes them.", "p-type limit: 0.15 eV, counted from the valence-band top into the gap. With the Fermi level there, interstitial Cu (+) costs nothing. By HSE06's edges that is too near the edge to tell whether p-type doping is hindered. This is with chemical potentials, counted from the elements at 0 K, of −0.25 eV for Cu, −4.74 eV for Sc, 0.00 eV for Sb and −0.53 eV for S, in equilibrium with elemental Sb, solid Sb₂S₃ from the Materials Project, solid Sc₂S₃ from the Materials Project and solid Cu₉Sb₄S₁₂ (structure by analogy). The limit depends on how stable solid Cu₉Sb₄S₁₂ really is, for which only a predicted structure was used.", "In that growth, with the Fermi level at the valence-band top, the formation energies, in the order in which the donors would pin it, are −0.15 eV for interstitial Cu (+), −0.08 eV for Sb on Sc (2+), −0.03 eV for Sc on Cu (2+), 0.02 eV for interstitial Sc (3+), 0.19 eV for Sb on Cu (2+), 0.32 eV for interstitial Sb (3+), 0.28 eV for the S vacancy (2+), 0.75 eV for Cu on S (4+, spin 1/2), 0.59 eV for Sb on Cu (3+, spin 1/2), 0.70 eV for Cu on S (3+), 0.24 eV for Sb on Sc (+, spin 1/2), 1.14 eV for Sb on Cu (4+), 2.14 eV for Sc on S (5+), 1.06 eV for interstitial Sc (2+, spin 1/2), 1.25 eV for interstitial Sb (2+, spin 1/2), 1.88 eV for Sc on S (3+), 2.57 eV for Sc on S (4+, spin 1/2), 1.77 eV for Cu on S (2+, spin 1/2), 3.19 eV for S on Cu (3+), 1.18 eV for the S vacancy (+, spin 1/2), 1.29 eV for Sb on Cu (+, spin 1/2), 1.34 eV for Cu on S (+), 2.68 eV for S on Cu (2+, spin 1/2), 2.70 eV for Sc on S (2+, spin 1/2), 2.77 eV for S on Sc (2+, spin 1/2), 1.58 eV for Sc on Cu (+, spin 1/2), 2.10 eV for S on Cu (+), 2.17 eV for S on Sb (+), 2.45 eV for S on Sc (+) and 3.57 eV for Sc on S (+). Where a defect costs more at a greater charge, by these energies it never takes that charge with the Fermi level in the gap. Interstitial Cu (+) has 4 S at 2.28 to 2.53 Å and 1 Cu at 2.54 Å.", "n-type limit: not settled, since the whole cell rearranged around one form of S on Sc (5−), which might pin first. The structures that did settle put it at 0.34 eV or more, counted from the conduction-band bottom into the gap. With the Fermi level at that value, the Sc vacancy (3−) costs nothing. This is in the same growth.", "In that growth, with the Fermi level at the conduction-band bottom, the formation energies, in the order in which the acceptors would pin it, are −1.02 eV for the Sc vacancy (3−), −0.61 eV for Cu on Sb (2−), −0.73 eV for the Sb vacancy (3−), −0.23 eV for the Cu vacancy (−), −0.34 eV for Cu on Sc (2−), 0.08 eV for Cu on Sb (−, spin 1/2), 0.33 eV for S on Sc (3−), 0.63 eV for S on Sc (5−), 0.43 eV for the Sc vacancy (2−, spin 1/2), 1.18 eV for Cu on S (4−, spin 1/2), 0.93 eV for the S vacancy (3−, spin 1/2), 0.69 eV for the S vacancy (2−), 0.38 eV for Cu on Sc (−, spin 1/2), 1.44 eV for Cu on S (3−), 1.18 eV for S on Sc (2−, spin 1/2), 1.46 eV for interstitial S (2−), 0.74 eV for Sb on S (−), 1.69 eV for Cu on S (2−, spin 1/2), 3.39 eV for Sc on S (4−, spin 1/2), 3.16 eV for Sc on S (3−), 1.31 eV for the S vacancy (−, spin 1/2), 1.46 eV for Cu on S (−), 3.46 eV for Sc on S (2−, spin 1/2), 1.87 eV for S on Sc (−), 2.00 eV for interstitial S (−, spin 1/2) and 3.86 eV for Sc on S (−). Where a defect costs more at a greater charge, by these energies it never takes that charge with the Fermi level in the gap. Around the Sc vacancy (3−), its 6 nearest S (at first 2.53 to 2.65 Å away) move by up to 0.3 Å outwards, and its 2 nearest Cu (at first 3.01 Å away) move about 0.05 Å inwards.", "Interstitial Cu (2+), interstitial Sb (5+), interstitial Sb (4+) and S on Sc (3+) are left out, since each doesn't hold that charge here, and takes electrons from the valence band or from distant atoms. S on Sc (4−) is left out, since it doesn't hold that charge here, and gives electrons to the conduction band or to distant atoms. Whether a defect holds a charge was tested only in PBEsol or r²SCAN, so a state that is left out might be held with the Fermi level between r²SCAN's band edge and HSE06's. The p-type limit lies beyond r²SCAN's own band edge, so such a state could pin the Fermi level sooner. A hole or an electron in a wide orbital that is made of a band's own states is taken to move with that band's edge from r²SCAN to HSE06. The formation energies above include that change, which is 0.99 eV for S on Cu (3+), 0.50 eV for S on Cu (2+, spin 1/2), 0.50 eV for S on Sc (2+, spin 1/2), 0.50 eV for Cu on S (2+, spin 1/2), 0.12 eV for Sc on Cu (+, spin 1/2), 0.99 eV for Sb on Cu (4+), 0.50 eV for Sb on Cu (3+, spin 1/2) and 0.50 eV for the Sc vacancy (2−, spin 1/2)."]}, "run_times": {"this_property": ["Our DFT code, r²SCAN single point, 2 runs (18 atoms): 16 s (24 k-points) and 47 s (120 k-points) on 4 vCPUs (AMD EPYC).", "Our DFT code, r²SCAN single point with band energies, 2 runs (18 atoms, 81 k-points): 16 s (bands at 16 k-points) and 26 s (bands at 86 k-points) on 16 vCPUs (AMD EPYC).", "Our DFT code, HSE06 single point with band energies (18 atoms, 60 k-points, bands at 2 k-points): 2.4 min on 32 vCPUs (Intel Xeon).", "Our DFT code, r²SCAN single point with band energies (18 atoms, 81 k-points, bands at 4 k-points): 25 s on 4 vCPUs (Intel Xeon).", "Our DFT code, r²SCAN DFPT Γ-point phonons, permittivity and Born charges with their ground state (18 atoms, 81 k-points, further k-points of its own for the field's response): 2.3 min on 16 vCPUs (Intel Xeon).", "pydefect, finite-size charge corrections, 189 runs: 2 to 4 s each on 4 vCPUs, summing to 7.5 min.", "Its runs, timed or not, include those on the perfect crystal, and any on an element, but not those behind its hull of competing phases."]}}